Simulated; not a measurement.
{"formula": "Ni2ScAsO6", "space_group": "R3", "property": "Bader charges", "method": {"name": "r²SCAN+U (U = 2.4 eV on Ni), with Bader's analysis of the density", "program": "our DFT code", "known_error": "In our tests on over 100 crystals, our DFT code's and VASP's mean charges of an element differed by 0.01 e in the median, and by about 0.3 e at most, in perchlorates, where our DFT code's match a calculation with all the electrons."}, "notes": ["A Bader charge is not an oxidation state: in a salt it's usually smaller, and in an alloy it also counts how the atoms share the space.", "Our own script averages the atoms' charges, and gives any maximum of the density on a bond between two like atoms of a non-metal or metalloid to those atoms.", "The remaining notes are on the crystal's structure and ground state.", "In our tests on oxides of divalent Mn or Ni, the gap in r²SCAN with a U was mostly too narrow, by up to 1.8 eV.", "r²SCAN+U can choose the wrong magnetic order, or give one to a crystal that really has none."], "values": {"mean_charges_e": {"Ni": 1.32, "Sc": 2.12, "As": 2.85, "O": -1.27}, "mean_basin_volumes_Å3": {"Ni": 8.9, "Sc": 8.3, "As": 6.0, "O": 11.5}}, "structure": {"cell": {"a": 5.05, "c": 13.698}, "sites": [["Ni", "3a", 0, 0, 0], ["Ni", "3a", 0, 0, 0.4927], ["Sc", "3a", 0, 0, 0.2032], ["As", "3a", 0, 0, 0.6944], ["O", "9b", 0.0091, 0.3726, 0.4281], ["O", "9b", 0.0506, 0.6727, 0.2722]], "relaxed_in": "r²SCAN+U (U = 2.4 eV on Ni)", "starting_structure": "a calculated one from the Alexandria database"}, "ground_state": {"method": "r²SCAN+U", "program": "our DFT code", "energy_above_hull_meV_per_atom": 44, "magnetic_order": "ferrimagnetic"}, "notes_on_the_results": {"notes": ["The remaining notes are on the crystal's structure and ground state.", "Its opposed Ni moments are equal, as in an antiferromagnet, and it counts as ferrimagnetic only because no symmetry relates their sites."]}, "run_times": {"this_property": ["Our DFT code, r²SCAN+U single point with Bader charges (10 atoms, 8×8×8 k-mesh, spin-polarised): 32 s on 16 vCPUs (AMD EPYC)."]}}